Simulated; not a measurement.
{"material": "amorphous Hf₅₂Y₂₇Si₂₁ oxide", "family": "amorphous high-κ oxides", "design": {"base": "Hf", "second": "Si", "second_percent": 21, "third": "Y", "third_percent": 27, "fourth": null, "fourth_percent": 0, "nitrogen": 0}, "nominal_atomic_percent": {"Hf": 18.15, "O": 65.1, "Si": 7.33, "Y": 9.42}, "method": "One cell of this glass, which learned potentials quenched from the melt and DFT then relaxed. One cell's values scatter about the glass's. Springs kept the hot anions from pairing. So fast a quench leaves more disorder than a real glass has, and the composition may really crystallise or unmix. VASP then calculated the cells in r²SCAN+rVV10 at one k-point, without spin. A cell counts as relaxed if no force is over 0.15 eV/Å. A learned potential proposes how the ions follow a strain or a field, and directions in which it slides are pinned. That can leave one cell's modulus a fifth too high. The moduli are Voigt's averages, an upper bound. Neighbours are counted within 1.32 times the cation's usual distance to its three nearest anions, and their means are over the cations. The mean bond length averages each kind of bond's median. The formation energy is from the elements' crystals and molecules, whose runs had their own cutoff and k-meshes, with no correction. The electrons' responses are plain r²SCAN's. The spectrum is of independent electrons on a finer mesh, with the empty bands raised by HSE06's shift. Tauc's line is fitted where α is 30,000 to 200,000 per cm, and no gap is given where it ends well below the cells' lowest transitions. The index is at 633 nm, from ε∞ in a finite field, with that spectrum's dispersion.", "check_against_measurements": {"summary": "Against measurements on dense films and bulk glasses of oxides and oxynitrides, this method's mean error, and its root-mean-square error in a change, were: density 1% low and 5% (45 cases); Young's modulus 18% low and 21% (29 cases); index 1% high and 3% (34 cases); dielectric constant κ 3% low and 37% (76 cases); Tauc gap 13% low and 23% (31 cases, and 1 with no value). Over amorphous materials of all sorts, they were 1% high and 2% for 50 bond lengths, and 1% high and 13% for 53 coordination numbers. No formation energy or thermal conductivity was compared.", "properties": {"density": {"bar": "met", "least_change_taken_as_resolved": "12%"}, "Young's modulus": {"bar": "missed, with an error in a change of 21% (23% among films), against a bar of 11% and 64% for predicting no change", "least_change_taken_as_resolved": "26%"}, "refractive index": {"bar": "missed, with an error in a change of 4.1% among films, against a bar of 3.5% and 19% for predicting no change", "least_change_taken_as_resolved": "7%"}, "dielectric constant κ": {"bar": "missed, with an error in a change of 37% (45% among films), against a bar of 15% and 90% for predicting no change", "least_change_taken_as_resolved": "57%"}, "Tauc gap": {"bar": "missed, with an error in a change of 23%, against a bar of 9% and 39% for predicting no change", "least_change_taken_as_resolved": "26%"}, "mean bond length": {"bar": "missed, with an error in a change of 2.7% among films, against a bar of 2% and 22% for predicting no change", "least_change_taken_as_resolved": "4%"}, "mean coordination number": {"bar": "missed, with an error in a change of 13% (15% among films), against a bar of 10% and 69% for predicting no change", "least_change_taken_as_resolved": "17%"}}}, "atoms_in_the_cell": {"Hf": 18, "O": 65, "Si": 7, "Y": 10}, "density_g_per_cm3": 6.636, "youngs_modulus_gpa": 94.942, "mean_coordination": 5.8, "mean_bond_length_angstrom": 2.098, "formation_energy_ev_per_atom": -3.607, "static_dielectric_constant": 14.791, "refractive_index": 1.915, "tauc_gap_ev": 5.704, "bulk_modulus_gpa": 92.504, "shear_modulus_gpa": 35.721, "electronic_dielectric_constant": 3.577, "hse06_gap_between_levels_at_gamma_ev": 5.52, "failures": [], "structure_from_the_learned_potential": {"cubic_cell_side_angstrom": 11.041, "positions_angstrom": {"Hf": [[0.713, 10.891, 10.866], [7.486, 3.938, 4.264], [6.09, 3.306, 1.276], [3.251, 5.159, 4.514], [5.154, 0.403, 9.734], [4.623, 6.301, 10.401], [3.199, 0.812, 1.472], [6.146, 9.178, 0.701], [4.916, 3.27, 7.072], [4.66, 2.05, 4.012], [2.071, 2.381, 5.961], [5.048, 9.803, 4.118], [10.146, 2.284, 4.966], [10.853, 5.451, 2.788], [2.791, 6.297, 7.311], [10.065, 8.342, 0.349], [10.651, 2.473, 1.512], [6.375, 6.559, 6.232]], "O": [[0.971, 8.746, 10.716], [4.602, 5.777, 3.201], [4.179, 8.418, 2.792], [10.227, 10.215, 1.055], [4.306, 2.262, 8.835], [2.848, 6.25, 0.4], [5.793, 8.226, 7.466], [1.89, 10.362, 1.601], [2.106, 6.698, 5.231], [8.073, 1.686, 4.877], [3.925, 5.614, 8.751], [6.476, 1.956, 7.113], [10.666, 6.513, 4.605], [5.966, 7.919, 4.43], [0.725, 8.957, 5.496], [4.405, 6.255, 5.936], [2.338, 3.484, 10.198], [6.529, 10.041, 2.508], [6.24, 7.269, 1.788], [5.564, 3.622, 5.01], [9.932, 0.88, 6.593], [1.782, 5.32, 3.039], [6.624, 10.1, 9.926], [2.935, 3.174, 4.133], [4.434, 10.419, 8.253], [1.554, 1.983, 1.702], [4.992, 4.704, 0.485], [4.14, 9.516, 5.806], [3.047, 4.23, 6.529], [2.744, 0.865, 10.329], [0.409, 3.556, 5.867], [7.382, 5.802, 4.734], [10.877, 1.687, 10.709], [7.282, 4.573, 2.314], [9.852, 6.687, 1.507], [6.18, 4.773, 7.32], [4.222, 2.586, 1.887], [9.855, 4.124, 8.355], [6.749, 6.397, 9.924], [4.526, 8.249, 10.955], [9.826, 7.891, 9.493], [9.389, 10.253, 4.594], [1.03, 8.113, 3.066], [6.341, 1.835, 10.841], [3.83, 0.254, 3.33], [0.978, 1.102, 4.939], [8.594, 1.799, 1.064], [8.439, 1.852, 9.237], [7.64, 10.676, 6.57], [0.839, 6.527, 7.633], [10.203, 1.226, 3.119], [9.858, 3.753, 3.287], [8.017, 8.396, 0.277], [8.149, 6.54, 7.414], [4.724, 10.822, 0.545], [6.5, 2.222, 2.976], [9.541, 9.226, 7.226], [5.946, 0.476, 4.847], [1.771, 2.027, 8.015], [3.984, 1.748, 5.985], [0.284, 10.746, 8.978], [0.228, 4.318, 1.14], [8.898, 3.817, 5.71], [7.753, 3.885, 10.84], [3.038, 8.248, 7.82]], "Si": [[9.244, 10.44, 6.218], [5.303, 7.215, 3.102], [0.879, 7.605, 4.636], [7.945, 2.223, 10.671], [4.371, 9.093, 7.346], [7.021, 0.996, 5.97], [2.713, 2.232, 9.338]], "Y": [[10.207, 5.396, 6.637], [0.46, 8.708, 8.157], [2.563, 4.22, 1.147], [8.071, 0.488, 2.924], [10.493, 1.976, 8.531], [7.824, 4.673, 8.693], [7.823, 8.38, 8.747], [7.773, 6.091, 0.831], [0.453, 10.391, 3.681], [2.545, 8.186, 1.231]]}}, "structure_relaxed_by_dft": {"cubic_cell_side_angstrom": 11.013, "positions_angstrom": {"Hf": [[0.729, 10.903, 10.897], [7.459, 3.952, 4.26], [6.06, 3.288, 1.281], [3.283, 5.115, 4.466], [5.133, 0.417, 9.704], [4.61, 6.215, 10.247], [3.211, 0.792, 1.491], [6.114, 9.153, 0.703], [4.825, 3.427, 7.104], [4.64, 2.056, 4.052], [2.037, 2.345, 5.913], [5.016, 9.784, 4.124], [10.084, 2.282, 4.995], [10.827, 5.443, 2.786], [2.796, 6.248, 7.247], [10.035, 8.329, 0.413], [10.57, 2.462, 1.534], [6.415, 6.563, 6.199]], "O": [[0.953, 8.744, 10.688], [4.598, 5.778, 3.136], [4.193, 8.41, 2.742], [10.259, 10.182, 1.207], [4.296, 2.294, 8.837], [2.811, 6.199, 0.234], [5.831, 8.217, 7.446], [1.943, 10.278, 1.584], [2.168, 6.704, 5.194], [8.008, 1.723, 4.933], [4.01, 5.341, 8.58], [6.388, 2.041, 7.129], [10.687, 6.478, 4.603], [5.947, 7.912, 4.426], [0.748, 8.968, 5.36], [4.44, 6.195, 5.914], [2.238, 3.459, 10.147], [6.487, 10.033, 2.518], [6.293, 7.282, 1.798], [5.473, 3.709, 4.96], [9.915, 0.908, 6.622], [1.797, 5.291, 3.011], [6.603, 10.083, 9.901], [2.885, 3.127, 4.093], [4.416, 10.398, 8.227], [1.481, 1.86, 1.659], [4.986, 4.691, 0.43], [4.103, 9.442, 5.808], [2.96, 4.238, 6.439], [2.743, 0.863, 10.306], [0.389, 3.536, 5.877], [7.403, 5.83, 4.672], [10.773, 1.671, 10.704], [7.234, 4.566, 2.298], [9.8, 6.653, 1.515], [6.274, 4.769, 7.221], [4.187, 2.587, 1.876], [9.902, 4.151, 8.373], [6.725, 6.366, 9.854], [4.555, 8.151, 10.898], [9.817, 7.832, 9.523], [9.315, 10.264, 4.629], [1.025, 8.003, 2.968], [6.31, 1.827, 10.808], [3.806, 0.259, 3.356], [0.931, 1.073, 4.903], [8.531, 1.782, 1.069], [8.408, 1.888, 9.178], [7.624, 10.709, 6.658], [0.861, 6.539, 7.586], [10.121, 1.256, 3.141], [9.783, 3.77, 3.3], [8.01, 8.41, 0.265], [8.18, 6.537, 7.381], [4.7, 10.764, 0.538], [6.461, 2.218, 2.997], [9.554, 9.228, 7.257], [5.917, 0.463, 4.898], [1.786, 1.997, 7.969], [3.982, 1.82, 6.014], [0.317, 10.744, 9.002], [0.22, 4.293, 1.152], [8.854, 3.844, 5.739], [7.732, 3.87, 10.809], [3.143, 8.131, 7.906]], "Si": [[9.22, 10.444, 6.259], [5.318, 7.208, 3.08], [0.92, 7.58, 4.572], [7.916, 2.209, 10.63], [4.394, 9.053, 7.349], [6.961, 1.036, 6.041], [2.704, 2.22, 9.303]], "Y": [[10.189, 5.417, 6.623], [0.464, 8.66, 8.262], [2.533, 4.212, 1.1], [8.009, 0.486, 2.988], [10.505, 2.01, 8.533], [7.855, 4.608, 8.636], [7.824, 8.364, 8.752], [7.75, 6.055, 0.794], [0.406, 10.367, 3.581], [2.564, 8.118, 1.17]]}}, "run_times": ["melt and quench on the learned potential PET-MAD-S 1.6 (with VASP's single points, to correct its pressure), 6 runs (98 to 103 atoms): 6,054 to 7,812 s each on 4 vCPUs (AMD EPYC).", "r²SCAN+rVV10 relaxation in VASP, 6 runs (98 to 103 atoms): 264 to 764 s each on 16 vCPUs (AMD EPYC, Intel Xeon).", "r²SCAN response to a field in VASP, 4 runs (98 to 100 atoms): 994 to 2,345 s each on 16 vCPUs (AMD EPYC, Intel Xeon).", "r²SCAN+rVV10 force constants in VASP, 4 runs (98 to 100 atoms): 741 to 1,071 s each on 16 vCPUs (AMD EPYC).", "r²SCAN+rVV10 elastic constants in VASP, 5 runs (98 to 103 atoms): 900 to 1,162 s each on 16 vCPUs (AMD EPYC, Intel Xeon).", "HSE06 levels in VASP, 4 runs (98 to 100 atoms): 114 to 282 s each on 16 vCPUs (AMD EPYC, Intel Xeon).", "r²SCAN optical spectrum in VASP, 4 runs (98 to 100 atoms): 613 to 1,107 s each on 16 vCPUs (AMD EPYC, Intel Xeon).", "r²SCAN+rVV10 elastic constants in VASP, with no result: 1,373 s on 16 vCPUs (Intel Xeon)."]}